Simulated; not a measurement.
{"formula": "La8Ge5Se", "space_group": "I-4", "property": "plasma frequency and Fermi velocity", "method": {"name": "r²SCAN", "program": "The DFT code and BoltzTraP2 26.3.1", "known_error": "In our tests on 28 metals, its plasma frequencies missed the measured ones by 13% in the median and were mostly too high, most of all in the magnets Fe and FeSn, at 1.7 and 2.6 times the measured."}, "notes": ["BoltzTraP2 interpolated the bands from 192 irreducible k-points. The sums over the Fermi surface are at 300 K, without spin–orbit coupling. The plasma frequency is Drude's, unscreened. All electrons are taken to have one mean free path λ, which isn't calculated. Correlations that make electrons heavier are left out.", "These are the figures of the magnetic order that is given, and can change much with that order."], "caution": "The crystal's structure or ground state is in some doubt; see the notes after the results.", "values": {"plasma_frequency_eV": 1.55, "rms_fermi_velocity_1e5_m_per_s": 1.99, "resistivity_times_mean_free_path_1e-16_ohm_m2": 44.9, "lowest_plasma_frequency_eV": 1.52, "highest_plasma_frequency_eV": 1.61, "resistivity_times_mean_free_path_along_best_axis_1e-16_ohm_m2": 41.8, "resistivity_times_mean_free_path_along_worst_axis_1e-16_ohm_m2": 46.6, "spin_polarisation_of_current_percent": 53}, "structure": {"cell": {"a": 9.348, "c": 9.355}, "sites": [["La", "8g", 0.067, 0.3144, 0.9378], ["La", "8g", 0.0703, 0.181, 0.3089], ["Ge", "2a", 0, 0, 0], ["Ge", "8g", 0.1263, 0.248, 0.6244], ["Se", "2c", 0, 0.5, 0.25]], "relaxed_in": "r²SCAN", "starting_structure": "a calculated one from the Alexandria database"}, "ground_state": {"method": "r²SCAN", "program": "dft", "energy_above_hull_meV_per_atom": 27, "magnetic_order": "ferromagnetic", "kind_of_order_is_decided_in_this_method": false}, "notes_on_the_results": {"notes": ["The plasma frequency is 1.52 eV in the ab plane and 1.61 along c, with a root mean square of 1.55.", "The resistivity times λ is 46.6 × 10⁻¹⁶ Ω m² in the ab plane and 41.8 along c, with a harmonic mean of 44.9.", "The mean plasma frequency is 1.36 eV for the majority spin and 0.75 eV for the minority spin, which add in squares. In these sums the two spins have 0.48 and 0.20 states per eV and atom, with root-mean-square velocities of 2.07 and 1.79 × 10⁵ m/s. With one relaxation time, the current's spin polarisation is 53%, in favour of the majority spin.", "The remaining notes are on the crystal's structure and ground state.", "The magnetic order is undecided, since the lowest states are too close to rank with confidence. DFT often gives a metal weak moments that the real one lacks, so this one's may not be real."]}, "run_times": {"this_property": ["r²SCAN single point with band energies, 5 runs (14 atoms, 6×6×6 k-mesh, spin-polarised): from 42 s (bands at 32 k-points) to 3.3 min (bands at 320 k-points) on 16 vCPUs (AMD EPYC), summing to 9.1 min.", "BoltzTraP2, band interpolation and Boltzmann transport, 3 runs (14 atoms, 16 bands): from 3 s (32 irreducible k-points) to 3 s (192 irreducible k-points) on 4 vCPUs (AMD EPYC), summing to 9 s.", "Together these used 2.4 vCPU-hours."]}}